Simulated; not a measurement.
{"formula": "Ba3Rh2RuO9", "space_group": "R3m", "property": "surface energy and work function", "of": {"face": "(0 0 0 1)", "terminations": ["half a plane of O, with Ru at 1.05 Å beneath it as cut", "half a plane of O, with Ba at 0.12 Å beneath it as cut"]}, "method": {"name": "r²SCAN on a slab", "program": "dft", "known_error": "In our r²SCAN tests on four faces of Fe and Ni, work functions were 0.25 to 1.0 eV too low, and Fe's mean surface energy matched measurement; other magnets' are untested."}, "notes": ["The slab was started in the crystal's magnetic order, and no other was tried at the face.", "The surface stress is rough: in our test on one face of a metal, it went from 0.8 to 1.9 N/m with the mesh and the thickness.", "The moments are sizes, for each element's outermost atoms, however deep those lie. Each is within a sphere whose radius is about 0.4 of its atom's shortest bond, so a change in that bond at the face changes the value by that alone.", "The cut leaves half of one plane on each side, and a face that ends in a whole plane can have very different values.", "The cut breaks 31.3 Ba–O (2.88 to 3.02 Å), 5.2 Rh–O (2.03 Å) and 5.2 Ru–O (1.94 Å) bonds per nm², for the two new faces together.", "The slab's two sides differ, so its energy and stress are their means, and any pair of numbers is in the order of the terminations.", "The slab is bare and stoichiometric. A learned potential (PET-OMat) chose its cut and starting positions, from which r²SCAN relaxed it, with its middle held. A reconstruction may have been missed, and no other thickness was tried.", "The remaining notes are on the crystal's structure and ground state.", "r²SCAN can choose the wrong magnetic order, or give one to a crystal that really has none."], "caution": "Some of these results are doubtful; see the notes after them.", "values": {"mean_surface_energy_J_per_m2": 1.59, "work_function_eV": [5.88, 4.06], "mean_tensile_surface_stress_averaged_over_directions_N_per_m": 1.0, "outer_atoms_move_out_from_slab_middle_A": [{"O": {"least": -0.08, "greatest": 0.67}}, {"O": {"least": -0.11, "greatest": 0.77}}], "moment_within_spheres_of_topmost_atoms_μB": [{"Ru": {"least": 0, "greatest": 0.38}}, {"Ru": 1.31}], "their_moment_within_spheres_in_the_crystal_μB": [{"Ru": 1.28}, {"Ru": 1.28}]}, "structure": {"cell": {"a": 5.762, "c": 21.682}, "sites": [["Ba", "3a", 0, 0, 0], ["Ba", "3a", 0, 0, 0.2146], ["Ba", "3a", 0, 0, 0.4362], ["Rh", "3a", 0, 0, 0.7189], ["Rh", "3a", 0, 0, 0.835], ["Ru", "3a", 0, 0, 0.6018], ["O", "9b", 0.1567, 0.8433, 0.7776], ["O", "9b", 0.1636, 0.8364, 0.5535], ["O", "9b", 0.1779, 0.8221, 0.3258]], "relaxed_in": "r²SCAN", "starting_structure": "a guess, made by putting other elements into another crystal's structure, and relaxing or resizing it with learned potentials", "slab": {"atoms": 60, "thickness_A": 14.5, "surface_cell": {"a": 5.76, "b": 9.98, "gamma": 90.0}}}, "ground_state": {"method": "r²SCAN", "program": "dft", "energy_above_hull_meV_per_atom": 0, "magnetic_order": "ferromagnetic", "kind_of_order_is_decided_in_this_method": false}, "notes_on_the_results": {"notes": ["Relaxing moves O atoms by up to 2.0 Å, so the values are of a face that has rearranged, and may no longer end as it was cut.", "Another cut of this face gives 1.41 J/m², as the mean of its two sides.", "The remaining notes are on the crystal's structure and ground state.", "The magnetic order is undecided, since the lowest states are too close to rank with confidence.", "The Ru ions lie on a symmetry axis and, by a rough count from the net moment, may have their d level partly filled, and no run started from a Jahn–Teller distortion that alternates from ion to ion. So r²SCAN could have missed a gap that needs such a distortion, or an order of the orbitals or charges.", "Without a U, the gap in r²SCAN of a compound with moments on an open d shell can be several times too narrow.", "The ground state leaves out spin–orbit coupling, which is strong on Ru, and can change or remove the moments, and with them the order and any gap."]}, "run_times": {"this_property": ["The learned potential PET-OMat, first guess at the structure, which DFT may not use (15 atoms): 16 s on 4 vCPUs (Intel Xeon).", "The learned potential PET-OMat, screening and relaxations of candidate slabs, 4 runs: from 2.3 min (at most 96 atoms, 1 face) to 8.0 min (at most 96 atoms, 12 faces) on 16 vCPUs (AMD EPYC), summing to 16 min.", "r²SCAN relaxation in a fixed cell, 6 runs (spin-polarised, cell with vacuum): from 2.6 min (45 atoms, 49 k-points, 6 steps) to 14 min (60 atoms, 28 k-points, 13 steps) on 16 vCPUs (AMD EPYC), summing to 32 min.", "r²SCAN single point, 9 runs (spin-polarised): from 3.0 min (45 atoms, 70 k-points, cell with vacuum) to 15 min (60 atoms, 60 k-points, cell with vacuum) on 16 vCPUs (AMD EPYC), summing to 50 min.", "Together these used 26 vCPU-hours.", "These runs were for 6 cuts of its faces together."]}}